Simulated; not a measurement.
{"formula": "Mg3HfZr3", "space_group": "P6_3/m", "property": "orbital make-up of the electronic states", "method": {"name": "r²SCAN, with Löwdin's projections of the states", "program": "our DFT code", "known_error": "In our tests on 61 crystals, our DFT code and VASP agreed within 0.05 eV on a centre and 1 point on a share nine times in ten, but another choice of orbitals often changes a share by 10 to 60% of itself, and typically moves a centre by 0.1 eV, or by 0.3 for an early metal's d and 0.7 for a metal's p."}, "notes": ["Our DFT code projects the states on free atoms' orbitals, made orthogonal by Löwdin's method, and our own script averages over energy, so counts and shares are approximate.", "A shell's centre is the mean energy of the middle 80% of its filled states, over all its element's atoms, and its marks are the means around their 10% and 90% points. Its count includes its share of the bonds, so a formally empty shell has one too.", "Energies are from the Fermi level, and states are counted down to −17 eV. A shell may have gaps between its marks, so its centre is a mean and needn't be a level. Weight in a distant band can pull a mark far out, and the centre too.", "Densities of states are of both spins, and are converged to about 5%, except beside narrow peaks and in dips. Those at the Fermi level are averaged over about 0.1 eV, so beside a steep edge they take in its tail.", "The rest of the states lies in shells that aren't named, such as most elements' outer s, or in no orbital, as between the atoms. Most metals' empty p shells aren't projected on, so their neighbours' counts and shares take in part of that weight.", "These states are calculated without spin–orbit coupling, which would split Hf 5d."], "values": {"filled_shells": {"Hf 5d": {"electrons_per_atom": 3.1, "centre_eV": -1.37, "lower_mark_eV": -2.7, "upper_mark_eV": -0.3}, "Zr 4d": {"electrons_per_atom": 3.4, "centre_eV": -1.27, "lower_mark_eV": -2.8, "upper_mark_eV": -0.3}}, "states_at_the_fermi_level_per_eV_per_atom": 0.75, "mean_states_per_eV_per_atom_in_ranges_from_the_fermi_level": {"−1.5 to 0 eV": 0.96, "−0.3 to 0 eV": 0.92, "0 to 0.3 eV": 0.53, "0 to 1.5 eV": 0.81}, "shares_at_the_fermi_level_percent": {"Zr 4d": 55, "Hf 5d": 20, "the rest": 25}, "states_at_the_fermi_level_per_eV_per_atom_of_its_element": {"Hf 5d": 1.06, "Zr 4d": 0.96}}, "structure": {"cell": {"a": 8.53, "c": 4.991}, "sites": [["Mg", "6h", 0.0487, 0.2375, 0.25], ["Hf", "2c", "1/3", "2/3", 0.25], ["Zr", "6h", 0.4741, 0.3743, 0.25]], "relaxed_in": "r²SCAN", "starting_structure": "a calculated one from the Alexandria database"}, "ground_state": {"method": "r²SCAN", "program": "our DFT code", "energy_above_hull_meV_per_atom": 54, "magnetic_order": "none"}, "notes_on_the_results": {"notes": ["Within 1.5 eV of the Fermi level the density of states, per eV and atom and averaged over about 0.1 eV, is highest (1.19) at −0.30 eV. It stays above half of that from −1.93 to +0.08 eV, which reaches beyond those 1.5 eV. Within 1.5 eV of the Fermi level it is lowest (0.43) at +0.20 eV."]}, "run_times": {"this_property": ["Our DFT code, r²SCAN single point with density of states (14 atoms, 175 k-points, 1,053-point k-mesh for the density of states): 29 s on 16 vCPUs (Intel Xeon)."]}}